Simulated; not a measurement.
{"formula": "Li2Ag4P6O18·2H2O", "space_group": "P-1", "property": "Bader charges", "method": {"name": "r²SCAN, with Bader's analysis of the density", "program": "our DFT code", "known_error": "In our tests on over 100 crystals, our DFT code's and VASP's mean charges of an element differed by 0.01 e in the median, and by about 0.3 e at most, in perchlorates, where our DFT code's match a calculation with all the electrons."}, "notes": ["Sites are numbered by element in the order of the structure's list, and are given only where an element's atoms differ by 0.05 e or more.", "A Bader charge is not an oxidation state: in a salt it's usually smaller, and in an alloy it also counts how the atoms share the space.", "Our own script averages the atoms' charges, and gives any maximum of the density on a bond between two like atoms of a non-metal or metalloid to those atoms.", "The remaining notes are on the crystal's structure and ground state.", "r²SCAN puts Cu's and Ag's filled d levels too high, so such a compound's gap is typically 0.8 to 1.5 eV too narrow, and can close."], "values": {"mean_charges_e": {"Li": 0.91, "Ag": 0.74, "H": 0.64, "P": 3.87, "O": -1.53}, "charges_of_unlike_sites_e": {"O1": -1.61, "O2": -1.61, "O3": -1.55, "O4": -1.55, "O5": -1.53, "O6": -1.52, "O7": -1.25, "O8": -1.62, "O9": -1.52, "O10": -1.5}, "mean_basin_volumes_Å3": {"Li": 3.1, "Ag": 19.7, "H": 1.7, "P": 2.9, "O": 16.0}}, "structure": {"cell": {"a": 7.589, "b": 7.609, "c": 8.392, "alpha": 72.93, "beta": 74.2, "gamma": 71.98}, "sites": [["Li", "2i", 0.0926, 0.2932, 0.3337], ["Ag", "2i", 0.3469, 0.5641, 0.402], ["Ag", "2i", 0.4196, 0.302, 0.9847], ["H", "2i", 0.2255, 0.0156, 0.1747], ["H", "2i", 0.3781, -0.0034, 0.2672], ["P", "2i", 0.1001, 0.7135, 0.0936], ["P", "2i", 0.2633, 0.1735, 0.6723], ["P", "2i", 0.2604, 0.7586, 0.7317], ["O", "2i", 0.0969, 0.7901, 0.894], ["O", "2i", 0.1122, 0.1716, 0.8473], ["O", "2i", 0.1201, 0.5054, 0.1455], ["O", "2i", 0.1755, 0.2985, 0.5268], ["O", "2i", 0.17, 0.7295, 0.6075], ["O", "2i", 0.2366, 0.7904, 0.1363], ["O", "2i", 0.2746, 0.0931, 0.2183], ["O", "2i", 0.3171, 0.9563, 0.6601], ["O", "2i", 0.4356, 0.207, 0.6997], ["O", "2i", 0.4305, 0.6128, 0.7867]], "relaxed_in": "r²SCAN", "starting_structure": "a measured one from the Crystallography Open Database"}, "ground_state": {"method": "r²SCAN", "program": "our DFT code", "energy_above_hull_meV_per_atom": 15, "magnetic_order": "none"}, "run_times": {"this_property": ["Our DFT code, r²SCAN single point with Bader charges (36 atoms, 100 k-points): 39 s on 16 vCPUs (AMD EPYC)."]}}